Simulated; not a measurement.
{"formula": "Cd(BH4)2", "space_group": "P4_2nm", "property": "Pockels effect", "method": {"name": "r²SCAN perturbation theory for χ⁽²⁾, the Raman tensors, the Born charges and the vibrations at Γ, in a clamped cell at 0 K and at low optical frequency", "program": "The DFT code, with our own scripts for combining those by Veithen, Gonze and Ghosez's formula", "known_error": "In our tests of χ⁽²⁾, from which the electrons' part follows, on 17 crystals with gaps over 1.5 eV in r²SCAN, a main entry was typically 15% from the one measured with infrared light and at worst 3 times it, in NaNO₂, and small entries were far rougher."}, "notes": ["The electrons' response keeps r²SCAN's own gap, which is about 4.3 eV on its k-mesh, though a mesh can miss the band edges. The electrons' part of r doesn't rest on the vibrations, and is given for its own best directions.", "The groups that contain hydrogen are held in one orientation here. In a real crystal such groups often turn or are disordered, which can average their share of the effect away.", "The remaining notes are on the crystal's structure and ground state.", "The gap in r²SCAN is typically 20 to 30% too narrow, by our tests."], "values": {"largest_r_pm_per_V": null, "largest_n3r_pm_per_V": null, "largest_n3r_over_the_permittivity_along_the_field_pm_per_V": null, "largest_electrons_part_pm_per_V": 1.1, "refractive_indices_for_light_polarised": {"across c": 1.732, "along c": 1.708}}, "structure": {"cell": {"a": 6.014, "c": 5.771}, "sites": [["Cd", "2a", 0, 0, 0], ["B", "4c", 0.2291, 0.2291, 0.2683], ["H", "4c", 0.2042, 0.2042, 0.4733], ["H", "4c", 0.3669, 0.3669, 0.2016], ["H", "8d", 0.054, 0.3017, 0.1892]], "relaxed_in": "r²SCAN", "starting_structure": "a calculated one from the Materials Project"}, "ground_state": {"method": "r²SCAN", "program": "dft", "energy_above_hull_meV_per_atom": 34, "magnetic_order": "none"}, "notes_on_the_results": {"notes": ["No r is given. A vibration at Γ is imaginary, at 163i cm⁻¹, so in r²SCAN the crystal would distort, unless zero-point motion or heat holds it. The ions' response is given only at a minimum. That vibration's kinetic energy is 94% H. Moving the atoms along the vibration at 163i cm⁻¹ would lower the space group to P4_2."]}, "run_times": {"this_property": ["r²SCAN DFPT Raman tensors and χ⁽²⁾ with their ground state (22 atoms, 3×3×3 k-mesh, 150-point k-mesh for the density and further k-points of its own for the field's response): 63 s on 16 vCPUs (Intel Xeon).", "r²SCAN DFPT Γ-point phonons, permittivity and Born charges with their ground state (22 atoms, 48 k-points, further k-points of its own for the field's response): 46 s on 16 vCPUs (Intel Xeon).", "Together these used 29 vCPU-minutes."]}}